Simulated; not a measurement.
{"formula": "Ag3InAl", "space_group": "P2_1/c", "property": "Bader charges", "method": {"name": "r²SCAN, with Bader's analysis of the density", "program": "our DFT code", "known_error": "In our tests on over 100 crystals, our DFT code's and VASP's mean charges of an element differed by 0.01 e in the median, and by about 0.3 e at most, in perchlorates, where our DFT code's match a calculation with all the electrons."}, "notes": ["Sites are numbered by element in the order of the structure's list, and are given only where an element's atoms differ by 0.05 e or more.", "A Bader charge is not an oxidation state: in a salt it's usually smaller, and in an alloy it also counts how the atoms share the space.", "Our own script averages the atoms' charges, and gives any maximum of the density on a bond between two like atoms of a non-metal or metalloid to those atoms.", "Electrons between the atoms, as in an electride, count as an atom's unless the density has a maximum there."], "structure": {"cell": {"a": 7.269, "b": 5.8, "c": 9.773, "beta": 119.25}, "sites": [["Ag", "4e", 0.0057, 0.126, 0.2513], ["Ag", "4e", 0.2142, 0.1281, 0.0597], ["Ag", "4e", 0.4024, 0.6281, 0.8536], ["In", "4e", 0.2082, 0.6353, 0.0559], ["Al", "4e", 0.3846, 0.1236, 0.8574]], "relaxed_in": "r²SCAN", "starting_structure": "a calculated one from the Alexandria database"}, "values": {"mean_charges_e": {"Ag": -0.32, "In": 0.24, "Al": 0.72}, "charges_of_unlike_sites_e": {"Ag1": -0.26, "Ag2": -0.33, "Ag3": -0.37}, "mean_basin_volumes_Å3": {"Ag": 18.9, "In": 19.2, "Al": 13.8}}, "ground_state": {"method": "r²SCAN", "program": "our DFT code", "energy_above_hull_meV_per_atom": 72, "magnetic_order": "none"}, "run_times": {"this_property": ["Our DFT code, r²SCAN single point with Bader charges (20 atoms, 240 k-points): 54 s on 16 vCPUs (Intel Xeon)."]}}